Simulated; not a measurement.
{"formula": "SrGa", "space_group": "Cmcm", "property": "optical response and colour of a metal", "method": {"name": "r²SCAN", "program": "dft", "known_error": "In our tests on 21 metals, its reflectance near 633 nm missed the measured one by 4 percentage points in the median, but by 19 to 28 in copper, TiN and AuAl₂, and in an earlier test by 38 in VN."}, "notes": ["The spectrum is that of independent particles, without local fields or spin–orbit coupling. The free electrons' damping isn't calculated, but taken as 0.1 eV. The transitions between bands are smeared by 0.1 eV, and their lifetimes, which would smooth peaks and dips, are left out.", "A reflectance is a flat surface's at normal incidence, and the colour is that of its mirror reflection in daylight. They and ε are means over polarisations. The film is free-standing and has that mean ε, and the sunlight is AM1.5G. The sphere is far smaller than the wavelength, and a value for a range is a mean over photon energy.", "The lowest plasmon is taken as the first energy at which ε₁ rises through zero with an ε₂ under 2, or under 5 if that zero is sharp. The strongest peak of energy loss can lie far higher. Over 8 eV ε₁ often grazes zero, so the plasmon can be many eV wide, and another zero could have counted. Its energy hasn't been tested against measurement."], "values": {"unscreened_plasma_energy_of_free_electrons_eV": 2.96, "least_unscreened_plasma_energy_over_polarisations_eV": 2.28, "polarisation_of_plasmon_and_onset": "along c", "lowest_plasmon_eV": 10.64, "interband_onset_eV": null, "reflectance_percent": {"450 nm": 41, "550 nm": 44, "633 nm": 42, "650 nm": 43}, "permittivity_at_633_nm": {"ε1": 0.25, "ε2": 11}, "interband_ε2": {"0.5 eV": 24, "0.75 eV": 17, "1 eV": 14, "1.25 eV": 18, "1.5 eV": 18, "2 eV": 11, "3 eV": 7.0, "5 eV": 5.4}, "colour_CIELAB": {"L*": 72, "a*": -3, "b*": 3, "C*": 4}, "sunlight_absorbed_by_an_opaque_piece_percent": 53, "daylight_through_a_10_nm_film_percent": 38, "width_of_hyperbolic_range_eV": 0.0, "absorption_of_a_small_sphere_in_water_um2_per_um3": {"400 to 700 nm": 23, "700 to 1350 nm": 8.1}, "mean_interband_ε2_from_800_to_2500_nm": 17}, "structure": {"cell": {"a": 4.801, "b": 11.803, "c": 4.415}, "sites": [["Sr", "4c", 0, 0.1414, 0.25], ["Ga", "4c", 0, 0.4425, 0.25]], "relaxed_in": "r²SCAN", "starting_structure": "a calculated one from the Alexandria database"}, "ground_state": {"method": "r²SCAN", "program": "dft", "energy_above_hull_meV_per_atom": 25, "magnetic_order": "none"}, "notes_on_the_results": {"notes": ["The free electrons' plasma energy is 2.96 eV (2.9 along a, 2.3 along b and 3.6 along c). The plasmon is given for light polarised along c, where the crystal conducts best. That polarisation's ε₁ first rises through zero at 0.70 eV, but with an ε₂ of 22 that is too damped to count as a plasmon. The lowest zero that is sharp, or has little loss, is the plasmon at 10.64 eV. By axis, the lowest plasmons are: 1.04 eV along a, none under 8 eV (a zero at 0.76 eV is too damped) along b and none under 8 eV (a zero at 0.70 eV is too damped) along c.", "Up to 8 eV, the mean ε₂ of the transitions between bands has a local peak of 19 at 1.4 eV. For light polarised along c, the ε₂ of the transitions between bands is already over 1 at 0.3 eV, the lowest energy that is looked at, so no onset is given. A clear window, in which it stays under 1 just above the plasmon, is looked for only where the plasmon lies under 5 eV.", "At 633 nm, by axis, ε is 3.9 + 6.2i along a, −2.7 + 14i along b and −0.45 + 13i along c. Depending on the polarisation, it reflects 27% along a, 53% along b and 47% along c, a contrast of 25 points by the unrounded values.", "The absorption of a small sphere of it in water has no strong, clear peak between 0.5 and 5 eV, but rises to 86 μm² per μm³ by 5 eV. The sphere's plasmon needs ε₁ near −3.5 and a small ε₂.", "From 1.31 eV to 5.20 eV, ε₁ is negative for one polarisation and positive for another, and that is the widest of several such stretches. But to count as hyperbolic it has to be larger in size than ε₂ in both, and no such range is 0.05 eV wide. Within that stretch it comes nearest at 3.20 eV, where ε is 4.1 + 5.7i along a, −0.48 + 7.0i along b and −5.1 + 6.1i along c."]}, "run_times": {"this_property": ["r²SCAN single point with independent-particle optics (4 atoms, 480 k-points, 240-point k-mesh for the optics, 69 bands, k·p interpolation between the k-points): 62 s on 4 vCPUs (Intel Xeon)."]}}